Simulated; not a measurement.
{"formula": "Ca4Mg3Ag", "space_group": "P4/mmm", "property": "optical response and colour of a metal", "method": {"name": "r²SCAN", "program": "our DFT code", "known_error": "In our tests on 21 metals, its reflectance near 633 nm missed the measured one by 4 percentage points in the median, but by 19 to 28 in copper, TiN and AuAl₂, and in an earlier test by 38 in VN."}, "notes": ["The spectrum is that of independent particles, without local fields or spin–orbit coupling. The free electrons' damping isn't calculated, but taken as 0.1 eV. The transitions between bands are smeared by 0.1 eV, and their lifetimes, which would smooth peaks and dips, are left out.", "A reflectance is a flat surface's at normal incidence, and the colour is that of its mirror reflection in daylight. They and ε are means over polarisations. The film is free-standing and has that mean ε, and the sunlight is AM1.5G. The sphere is far smaller than the wavelength, and a value for a range is a mean over photon energy. The dip is the lowest clear local minimum from 390 to 750 nm, and its place is only rough.", "The lowest plasmon is taken as the first energy at which ε₁ rises through zero with an ε₂ under 2, or under 5 if that zero is sharp. The strongest peak of energy loss can lie far higher. Over 8 eV ε₁ often grazes zero, so the plasmon can be many eV wide, and another zero could have counted. Its energy hasn't been tested against measurement."], "values": {"unscreened_plasma_energy_of_free_electrons_eV": 5.24, "least_unscreened_plasma_energy_over_polarisations_eV": 4.94, "polarisation_of_plasmon_and_onset": "none, as they are those of the mean ε", "lowest_plasmon_eV": 9.71, "interband_onset_eV": null, "reflectance_percent": {"450 nm": 58, "550 nm": 53, "633 nm": 61, "650 nm": 63}, "permittivity_at_633_nm": {"ε1": -6.3, "ε2": 7.1}, "dip_in_reflectance": {"wavelength_nm": 540, "reflectance_percent": 52}, "interband_ε2": {"0.5 eV": 25, "0.75 eV": 7.0, "1 eV": 4.3, "1.25 eV": 10, "1.5 eV": 7.3, "2 eV": 6.8, "3 eV": 4.9, "5 eV": 2.2}, "plasmonic_quality_−ε1/ε2_at_633_nm": 0.89, "colour_CIELAB": {"L*": 79, "a*": 5, "b*": -2, "C*": 6}, "sunlight_absorbed_by_an_opaque_piece_percent": 29, "daylight_through_a_10_nm_film_percent": 46, "width_of_hyperbolic_range_eV": 0.0, "absorption_of_a_small_sphere_in_water_um2_per_um3": {"400 to 700 nm": 38, "700 to 1350 nm": 6.8}, "mean_interband_ε2_from_800_to_2500_nm": 8.8}, "structure": {"cell": {"a": 3.874, "c": 15.772}, "sites": [["Ca", "2g", 0, 0, 0.1291], ["Ca", "2g", 0, 0, 0.389], ["Mg", "1c", 0.5, 0.5, 0], ["Mg", "2h", 0.5, 0.5, 0.2574], ["Ag", "1d", 0.5, 0.5, 0.5]], "relaxed_in": "r²SCAN", "starting_structure": "a calculated one from the Alexandria database"}, "ground_state": {"method": "r²SCAN", "program": "our DFT code", "energy_above_hull_meV_per_atom": 42, "magnetic_order": "none"}, "repeats": [{"of": "a metal's optical spectrum", "report": ["Where the record gives no value, any figure that this repeat has for it isn't a value either.", "Optical spectrum by independent particles, in VASP with r²SCAN, on the structure that r²SCAN relaxed in our DFT code, without local fields or spin–orbit coupling. It takes from our DFT code what the highest bands add to ε₁. The free electrons' damping isn't calculated, but taken as 0.1 eV. VASP smears the transitions by 0.18 eV, against 0.1 in our DFT code, so more of the lowest ones' absorption can show at 0.5 eV. VASP's usual k-meshes left some of the spectrum's values unsettled, so they are all from a denser run.", "The free electrons' plasma energy is 4.94 eV (5.2 across c and 4.4 along c). The plasmon is given for light polarised across c, where the crystal conducts best. With the other transitions, the lowest plasmon lies at 9.77 eV, where that polarisation's ε₁ rises through zero and ε₂, with the free electrons' part, is 0.26.", "The transitions between bands give a mean ε₂ of 34 at 0.5 eV, 5.7 at 1 eV, 6.9 at 2 eV, 4.9 at 3 eV and 2.2 at 5 eV. Up to 8 eV, it has peaks of 9.1 at 1.3 eV and 2.8 at 5.7 eV. For light polarised across c, their ε₂ is already over 1 at 0.3 eV, the lowest energy that is looked at, so no onset is given. A clear window, in which it stays under 1 just above the plasmon, is looked for only where the plasmon lies under 5 eV.", "At 633 nm (1.96 eV) the mean ε is −6.6 + 7.3i, so that −ε₁/ε₂ is 0.92, and a flat surface reflects 62%, as a mean over polarisations.", "It reflects 58% at 450 nm, 54% at 550 nm and 64% at 650 nm. In daylight that is a lightness L* of 80, with a* = 5 (red is positive and green negative) and b* = −1 (yellow is positive and blue negative), for a chroma of 5.", "An opaque piece absorbs 29% of sunlight (AM1.5G), and a free film 10 nm thick, with its ε averaged over directions, would pass 46% of daylight.", "A sphere of it in water, far smaller than the wavelength, has a cross-section for absorption, in μm² for each μm³, of 38 from 400 to 700 nm and 6.7 from 700 to 1350 nm, as means over photon energy. Between 0.5 and 5 eV its most prominent peak is at 4.15 eV, where it is 143 and ε is −2.5 + 2.7i for the polarisation that absorbs most. The sphere's plasmon needs ε₁ near −3.5 and a small ε₂.", "From 800 to 2500 nm the transitions between bands give a mean ε₂ of 9.8. Within that range their ε₂ is 34 at 0.5 eV, 8.4 at 0.75 eV, 5.7 at 1 eV, 9.1 at 1.25 eV and 7.8 at 1.5 eV.", "Between 0.3 and 8 eV, ε₁ has opposite signs for two polarisations over no range that is 0.05 eV wide, so it isn't hyperbolic.", "These values are from the mean of the spectra on several k-meshes, whose plasma energies are 4.9, 4.9 and 4.9 eV."]}], "notes_on_the_results": {"notes": ["The free electrons' plasma energy is 5.24 eV (5.4 across c and 4.9 along c). With the transitions between bands, the lowest plasmon lies at 9.71 eV, where the mean ε₁ rises through zero and ε₂, with the free electrons' part, is 0.25.", "Up to 8 eV, the mean ε₂ of the transitions between bands has local peaks of 10 at 1.2 eV and 2.8 at 5.7 eV. It is already over 1 at 0.3 eV, the lowest energy that is looked at, so no onset is given. A clear window, in which it stays under 1 just above the plasmon, is looked for only where the plasmon lies under 5 eV.", "Between 0.5 and 5 eV, a small sphere of it in water absorbs with its most prominent peak at 4.01 eV, where its cross-section for each volume is 143 μm² per μm³ and ε is −2.3 + 2.3i for the polarisation that absorbs most. The sphere's plasmon needs ε₁ near −3.5 and a small ε₂."]}, "run_times": {"this_property": ["Our DFT code, r²SCAN single point with independent-particle optics (8 atoms, 256 k-points, 128-point k-mesh for the optics, 134 bands, k·p interpolation between the k-points): 76 s on 4 vCPUs (AMD EPYC)."]}}